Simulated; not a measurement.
{"formula": "SrYRu2Si2", "space_group": "P4mm", "property": "plasma frequency and Fermi velocity", "method": {"name": "r²SCAN", "program": "The DFT code and BoltzTraP2 26.3.1", "known_error": "In our tests on 28 metals, its plasma frequencies missed the measured ones by 13% in the median and were mostly too high, most of all in the magnets Fe and FeSn, at 1.7 and 2.6 times the measured."}, "notes": ["BoltzTraP2 interpolated the bands from 160 irreducible k-points. The sums over the Fermi surface are at 300 K, without spin–orbit coupling. The plasma frequency is Drude's, unscreened. All electrons are taken to have one mean free path λ, which isn't calculated. Correlations that make electrons heavier are left out."], "values": {"plasma_frequency_eV": 2.67, "rms_fermi_velocity_1e5_m_per_s": 3.02, "resistivity_times_mean_free_path_1e-16_ohm_m2": 21.7, "lowest_plasma_frequency_eV": 2.55, "highest_plasma_frequency_eV": 2.89, "resistivity_times_mean_free_path_along_best_axis_1e-16_ohm_m2": 19.7, "resistivity_times_mean_free_path_along_worst_axis_1e-16_ohm_m2": 22.9}, "structure": {"cell": {"a": 4.228, "c": 7.215}, "sites": [["Sr", "1a", 0, 0, 0], ["Y", "1b", 0.5, 0.5, 0.3808], ["Ru", "2c", 0.5, 0, 0.6563], ["Si", "1a", 0, 0, 0.4972], ["Si", "1b", 0.5, 0.5, 0.8171]], "relaxed_in": "r²SCAN", "starting_structure": "a calculated one from the Open Quantum Materials Database"}, "ground_state": {"method": "r²SCAN", "program": "dft", "energy_above_hull_meV_per_atom": 87, "magnetic_order": "none"}, "notes_on_the_results": {"notes": ["The plasma frequency is 2.55 eV in the ab plane and 2.89 along c, with a root mean square of 2.67. On their own k-mesh, these sums have 0.64 states per eV and atom at the Fermi level.", "The resistivity times λ is 22.9 × 10⁻¹⁶ Ω m² in the ab plane and 19.7 along c, with a harmonic mean of 21.7."]}, "run_times": {"this_property": ["r²SCAN single point with band energies, 2 runs (6 atoms, 384 k-points): 16 s (bands at 72 k-points) and 16 s (bands at 160 k-points) on 4 vCPUs (AMD EPYC).", "r²SCAN single point with band energies (6 atoms, 384 k-points, bands at 320 k-points): 16 s on 16 vCPUs (Intel Xeon).", "BoltzTraP2, band interpolation and Boltzmann transport, 2 runs (6 atoms, 8 bands): 2 s (72 irreducible k-points) and 3 s (160 irreducible k-points) on 4 vCPUs (AMD EPYC).", "Together these used 6.7 vCPU-minutes."]}}